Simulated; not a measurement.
{"formula": "Cu3SbS4", "space_group": "Pmn2_1", "property": "point defect", "of": {"defect": "S on Sb's site"}, "method": {"name": "HSE06 supercell at one k-point, with the atoms held where r²SCAN left them after a search in PBEsol, and corrected for its size", "program": "VASP 6.6.1, with our DFT code for the band gap and the permittivities, our DFT code for the step to the valence-band top, and pydefect 0.10.1 for the correction", "known_error": "This sort of defect wasn't checked systematically, but donors' levels deeper than 0.1 eV were 0.3 eV from measured ones on average, and anion vacancies' 0.5 eV; those tests had no host whose gap r²SCAN closes. Any check of this hybrid's levels against measurement, here or in the notes, used r²SCAN's step from the supercell's highest filled level to the valence-band top. None was repeated with the hybrid's own step, which is used here. That step is calculated in our DFT code, and is taken to be the same in VASP."}, "notes": ["Charges from +1 to −3 were calculated, in a supercell of 64 atoms whose images lie 11.8 Å apart. There, at one mean-value k-point, away from Γ, VASP relaxed 18 defect structures with PBEsol, and then, with r²SCAN, the best at each charge that the defect held. A relaxation stops, often at its first step in the second functional, once it is predicted to gain under 4 meV more in the first or 8 meV in the second, and that gain is counted. One that runs out of steps may have up to 50 meV left. The size correction (after Kumagai and Oba) uses a static permittivity of 19 to 26 by axis, from our DFT code's perturbation theory with r²SCAN. That functional gives this crystal next to no gap, so the permittivity is a rough one, from a coarse k-mesh that avoids the points of high symmetry.", "Only the nearest neighbours are listed, so longer bonds may be left out.", "The values leave out spin–orbit coupling.", "The remaining notes are on the crystal's structure and ground state.", "A real form can lie above another if it is made at high pressure or temperature. DFT can also misrank two forms, as r²SCAN puts rutile above anatase, and hcp Co above bcc.", "r²SCAN puts Cu's and Ag's filled d levels too high, so such a compound's gap is typically 0.6 to 1.1 eV too narrow, and can close."], "caution": "Some of these results are doubtful; see the notes after them.", "values": {"host_band_gap_eV": 0.47, "stable_charges": [0, -1], "further_charges_may_be_stable": true, "transition_levels": [{"charges": "0/-1", "above_valence_band_eV": null, "below_conduction_band_eV": null}]}, "structure": {"cell": {"a": 7.551, "b": 6.544, "c": 6.266}, "sites": [["Cu", "2a", 0, 0.1664, 0], ["Cu", "4b", 0.2514, 0.3316, 0.499], ["Sb", "2a", 0, 0.8333, 0.5026], ["S", "2a", 0, 0.1802, 0.6356], ["S", "2a", 0, 0.8324, 0.1145], ["S", "4b", 0.2388, 0.3428, 0.1352]], "relaxed_in": "r²SCAN", "starting_structure": "a calculated one from the Materials Project"}, "ground_state": {"method": "r²SCAN", "program": "our DFT code", "energy_above_hull_meV_per_atom": 21, "magnetic_order": "none"}, "notes_on_the_results": {"notes": ["VASP then ran HSE06 on two of the defect's structures and on the perfect cell, with the atoms held. Those are the states that were stable in r²SCAN or might become so, and the hybrid hasn't tested any other charge. The valence-band top is the perfect cell's highest level, moved by HSE06's own step from its k-point to the true top, and the gap of 0.5 eV is HSE06's by our DFT code. The step from the perfect cell's highest filled level to the valence-band top is 0.22 eV, by two HSE06 runs in our DFT code on r²SCAN's structures: the perfect supercell at its one k-point, and the crystal's own cell on a k-mesh. Having only one k-point shifts that level, usually downwards through the exact exchange, and counting the step from it cancels that error.", "A carrier is widely spread in the hybrid. In so small a cell its exchange with itself and the size correction then make its level too deep, so that isn't settled. In our tests such acceptors came out 0.15 to 0.35 eV deeper than measured.", "As the Fermi level rises through the gap, the defect's charge goes from 0 to −1. (0/−1) isn't settled, and came out 0.02 eV above the valence-band top and 0.46 eV below the conduction-band bottom. No positive state was found to be stable in the gap.", "Counting from the valence-band top, the study from r²SCAN's energies, in the same gap, has (0/−1) not settled.", "At a charge of 0, with one unpaired electron and 47% of the atoms' spin on two Cu and one S, it has 3 S at 2.03 to 2.19 Å, where Sb had 4 S at 2.43 Å (of which 1 S is now 3.31 Å away). At a charge of −1, it has 3 S at 2.09 to 2.23 Å, where Sb had 4 S at 2.43 Å (of which 1 S is now 3.28 Å away), and one S atom has moved 0.7 Å away from the defect's site.", "At a charge of 0, HSE06 leaves a force of 1.5 eV/Å, net of any in the perfect cell, on an atom, so that state might gain up to some tenths of an eV by relaxing. At a charge of 0 a carrier has a wide orbital, which in so small a cell gains up to 0.11 eV too much by exchange with itself, so it may be bound that much less.", "Not every starting structure settled in the search for a distortion that traps a hole at a charge of −1, so a lower state at a charge of 0 may have been missed.", "The study in r²SCAN has this doubt. By a count of its electrons it could be a donor, but no run at a positive charge gave a state that is counted. r²SCAN's valence band lies above HSE06's, and may cover a donor level. So any level near that band may be wrong, and a positive charge may be stable.", "The remaining notes are on the crystal's structure and ground state.", "Another structure of this formula, a measured one (COD 9011133) in space group I-42m, lies 7 meV per atom below the crystal."]}, "run_times": {"this_property": ["Our DFT code, r²SCAN single point (16 atoms, 36 k-points): 13 s on 4 vCPUs (AMD EPYC).", "Our DFT code, HSE06 single point with band energies, 2 runs (16 atoms, 54 k-points, bands at 4 k-points): 3.1 to 3.6 min each on 16 vCPUs (AMD EPYC).", "Our DFT code, HSE06 single point (16 atoms, 54 k-points): 1.7 min on 16 vCPUs (AMD EPYC).", "Our DFT code, r²SCAN single point with band energies (16 atoms, 64 k-points, bands at 4 k-points): 17 s on 4 vCPUs (AMD EPYC).", "Our DFT code, r²SCAN DFPT permittivity and Born charges with their ground state (16 atoms, 36 k-points): 4.6 min on 16 vCPUs (AMD EPYC).", "Our DFT code, r²SCAN DFPT Γ-point phonons with their ground state (16 atoms, 36 k-points): 47 min on 16 vCPUs (AMD EPYC).", "pydefect, finite-size charge corrections, 20 runs: 2 to 3 s each on 4 vCPUs, summing to 49 s.", "Our DFT code, HSE06 single point of the perfect supercell for the step to the valence-band top (64 atoms, 1 k-point): 12 s on 16 vCPUs (Intel Xeon).", "Our DFT code, HSE06 single point with band edges for the step to the valence-band top (16 atoms, 64 k-points): 19 s on 16 vCPUs (Intel Xeon).", "Its runs, timed or not, include those on the perfect crystal, and the semilocal search for the defect's structures."]}}